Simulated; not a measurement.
{"formula": "TiV5", "space_group": "C2/m", "property": "altermagnetism and spin splitting", "method": {"name": "r²SCAN", "program": "dft", "known_error": "Its classing of a given order agreed with a second analysis for all 137 antiferromagnets in our tests, so it is as sure as the calculated order and structure."}, "notes": ["In the calculated order, spins are opposed in all of the V2–V2 pairs at 2.60 Å and in none of the V3–V3 pairs at 2.61 Å. An element's sites are numbered as they come in the structure. The real crystal's pattern can be another.", "The remaining notes are on the crystal's structure and ground state.", "r²SCAN can give a metal moments that are too large, or that the real one lacks, and can choose the wrong order.", "r²SCAN's large moments on V made several metals' volumes over 5% too large in our tests."], "structure": {"cell": {"a": 9.353, "b": 4.263, "c": 5.334, "beta": 125.56}, "sites": [["Ti", "2a", 0, 0, 0], ["V", "2c", 0, 0, 0.5], ["V", "4i", 0.3332, 0, 0.6575], ["V", "4i", 0.3332, 0, 0.16]], "relaxed_in": "r²SCAN", "starting_structure": "a calculated one from the Alexandria database"}, "values": {"is_altermagnet": false, "largest_spin_moment_within_a_sphere_μB": 1.57}, "ground_state": {"method": "r²SCAN", "program": "dft", "energy_above_hull_meV_per_atom": 11, "magnetic_order": "antiferromagnetic"}, "notes_on_the_results": {"notes": ["It isn't an altermagnet, since a translation takes one spin's atoms to the other's, which makes the two spins' bands the same at every k-point. None of the orders that were searched is one."]}}